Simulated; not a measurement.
{"series": "Ru(dmbd)(CO)2* → Ru(CO)2* + dmbd* (dmbd is 2,3-dimethylbutadiene, C6H10), on the clean faces of conductors", "what_changes": "the face", "about": "These values are gathered from the members' own records, and the series may have further members that aren't given here. A pair of members is compared in the methods that have both. The methods disagree on it if two put it in opposite orders, each by more than any stated margin, and it's otherwise too close to tell if one is within that margin. Signs are counted likewise. A percentage is null where the mean size is within the margin. Agreement between methods doesn't show that they're right.", "quantities": [{"quantity": "the reaction's energy, in eV", "methods_and_checks": ["Plane-wave PAW DFT. rev-vdW-DF2 made the structures and vibrations, from starts that learned potentials proposed, and r²SCAN+rVV10, optB88-vdW and RPBE are single points on those structures. optB88-vdW is close kin to rev-vdW-DF2, so their agreement shows little, and RPBE has no dispersion, so it binds large fragments too weakly. A star marks what is adsorbed. Each fragment is alone in its cell on a clean face, where a film that grows is crowded and rough. Energies are electronic, with no zero-point energy unless they say so. Against 9 binding energies of H, O and small molecules on Ru, Rh and Ir, derived from measurements, the mean absolute error was 0.33 eV (29% of the mean size) in rev-vdW-DF2, 0.49 (43%) in r²SCAN+rVV10, 0.33 (29%) in optB88-vdW and 0.29 (25%) in RPBE. In rev-vdW-DF2, all of them were too strong. RPBE's error is mostly that of NH₃ and two alkanes, which it binds too weakly or not at all. In rev-vdW-DF2, 7 differences between them of over 0.2 eV (0.61 on average) were 25% off, and 100% had the right sign. So rev-vdW-DF2 missed our pass mark (0.2 eV and 25%, with differences under 50% off and 85% right in sign). Trends between faces are barely tested. No measured case had a halogen, a precursor or a large ligand, or was on Mo or a compound. In all 26 whole reactions that were checked against tabulated enthalpies (of metal halides, carbonyls and RuO₄), all four methods put the way from the gaseous precursor to the film too far uphill, by a mean 1.6 to 1.9 eV a molecule (47% to 57% of the mean size). Their spread doesn't show this error, and how it's shared among the steps is unknown."], "members": [{"member": "CsCl-type RuSi(110)", "rev-vdW-DF2": 0.08, "r²SCAN+rVV10": 0.04, "optB88-vdW": 0.14, "RPBE": 0.36}, {"member": "Ru(0001)", "note": "Ru(CO)2* has a ligand that touches its Ru only by another atom than the usual C, which is 2.55 Å away.", "rev-vdW-DF2": -0.22, "r²SCAN+rVV10": -0.37, "optB88-vdW": -0.01, "RPBE": 0.4}, {"member": "Ru(10-11)", "rev-vdW-DF2": -0.46, "r²SCAN+rVV10": -0.56, "optB88-vdW": -0.36, "RPBE": -0.16}, {"member": "Ru(10-15)", "note": "Ru(dmbd)(CO)2* is 0.18 eV higher in rev-vdW-DF2 in the lowest pose found with no bond past the usual limit.", "rev-vdW-DF2": -0.16, "r²SCAN+rVV10": -0.08, "optB88-vdW": -0.15, "RPBE": -0.51}, {"member": "RuAl(100)", "rev-vdW-DF2": -0.71, "r²SCAN+rVV10": -0.44, "optB88-vdW": -0.83, "RPBE": -0.93}, {"member": "RuAl(110)", "rev-vdW-DF2": -0.16, "r²SCAN+rVV10": -0.11, "optB88-vdW": -0.18, "RPBE": -0.03}], "agreement": {"margin": 0.05, "all methods but RPBE": {"on_each_member's_sign": {"agree": 4, "disagree": 0, "too_close_to_tell": 2}, "on_each_pair's_order": {"agree": 11, "disagree": 3, "too_close_to_tell": 1}}, "all methods": {"on_each_member's_sign": {"agree": 3, "disagree": 1, "too_close_to_tell": 2}, "on_each_pair's_order": {"agree": 9, "disagree": 4, "too_close_to_tell": 2}}, "r²SCAN+rVV10 against rev-vdW-DF2": {"on_each_member's_sign": {"agree": 5, "disagree": 0, "too_close_to_tell": 1}, "on_each_pair's_order": {"agree": 13, "disagree": 1, "too_close_to_tell": 1}, "mean_difference": 0.0183, "mean_absolute_difference_as_percent_of_the_mean_size": 38.5, "mean_absolute_difference_in_changes_between_members_as_percent_of_their_mean_size": 55.6}, "optB88-vdW against rev-vdW-DF2": {"on_each_member's_sign": {"agree": 5, "disagree": 0, "too_close_to_tell": 1}, "on_each_pair's_order": {"agree": 12, "disagree": 2, "too_close_to_tell": 1}, "mean_difference": 0.04, "mean_absolute_difference_as_percent_of_the_mean_size": 29.1, "mean_absolute_difference_in_changes_between_members_as_percent_of_their_mean_size": 42.0}, "RPBE against rev-vdW-DF2": {"on_each_member's_sign": {"agree": 4, "disagree": 1, "too_close_to_tell": 1}, "on_each_pair's_order": {"agree": 10, "disagree": 3, "too_close_to_tell": 2}, "mean_difference": 0.127, "mean_absolute_difference_as_percent_of_the_mean_size": 106.1, "mean_absolute_difference_in_changes_between_members_as_percent_of_their_mean_size": 133.6}}}, {"quantity": "the barrier, as the rise from the reactants to the highest of them, the top and the products, in eV", "methods_and_checks": ["Plane-wave PAW DFT. rev-vdW-DF2 made the structures and vibrations, from starts that learned potentials proposed, and r²SCAN+rVV10, optB88-vdW and RPBE are single points on those structures. optB88-vdW is close kin to rev-vdW-DF2, so their agreement shows little, and RPBE has no dispersion, so it binds large fragments too weakly. A star marks what is adsorbed. Each fragment is alone in its cell on a clean face, where a film that grows is crowded and rough. Energies are electronic, with no zero-point energy unless they say so. Against 15 barriers of small molecules on Ru, Rh, Ir and NiAl, derived from measurements (three are those of functionals that match molecular beams, one of them RPBE), the mean absolute error was 0.41 eV (46% of the mean size) in rev-vdW-DF2, 0.50 (55%) in r²SCAN+rVV10, 0.35 (39%) in optB88-vdW and 0.16 (18%) in RPBE. On average rev-vdW-DF2 put the 7 from the gas 0.56 eV (77%) too low, the 5 splittings on the surface 0.29 eV (31%) too low and the 3 recombinations 0.28 eV (22%) too high. In rev-vdW-DF2, 29 differences between them of over 0.2 eV (0.87 on average) were 58% off, and 86% had the right sign. So rev-vdW-DF2 missed our pass mark (0.2 eV and 25%, with differences under 50% off and 85% right in sign). RPBE met it. Trends between faces are barely tested. No measured case had a halogen, a precursor or a large ligand, or was on Mo or a silicide. In all 26 whole reactions that were checked against tabulated enthalpies (of metal halides, carbonyls and RuO₄), all four methods put the way from the gaseous precursor to the film too far uphill, by a mean 1.6 to 1.9 eV a molecule (47% to 57% of the mean size). Their spread doesn't show this error, and how it's shared among the steps is unknown."], "members": [{"member": "CsCl-type RuSi(110)", "note": "On a rigid slab the saddle has no imaginary mode, so its lowest one is left out of the rates.", "rev-vdW-DF2": 1.1, "r²SCAN+rVV10": 1.15, "optB88-vdW": 1.07, "RPBE": 1.39}, {"member": "Ru(0001)", "note": "On the lowest proposed path DFT couldn't converge this step's saddle, so the barrier is only an estimate, which may be too high or too low. Ru(CO)2* has a ligand that touches its Ru only by another atom than the usual C, which is 2.55 Å away. ", "r²SCAN+rVV10": 1.35, "optB88-vdW": 1.17, "RPBE": 1.39}, {"member": "Ru(10-11)", "rev-vdW-DF2": 0.71, "r²SCAN+rVV10": 0.59, "optB88-vdW": 0.83, "RPBE": 1.39}, {"member": "Ru(10-15)", "note": "The Ru–C distance is already 2.69 Å in the minimum before this saddle, as such a bond is stretched in the reactant too. Ru(dmbd)(CO)2* is 0.18 eV higher in rev-vdW-DF2 in the lowest pose found with no bond past the usual limit.", "rev-vdW-DF2": 0.45, "r²SCAN+rVV10": 0.49, "optB88-vdW": 0.46, "RPBE": 0.39}, {"member": "RuAl(100)", "note": "The saddle's mode hardly changes the reacting Ru–C distance, so it's mainly another motion, such as a turn, a slide or an approach to the slab.", "rev-vdW-DF2": 0.78, "r²SCAN+rVV10": 0.94, "optB88-vdW": 0.7, "RPBE": 0.75}, {"member": "RuAl(110)", "note": "The saddle's mode hardly changes the reacting Ru–C distance, so it's mainly another motion, such as a turn, a slide or an approach to the slab.", "rev-vdW-DF2": 1.1, "r²SCAN+rVV10": 1.13, "optB88-vdW": 1.06, "RPBE": 1.52}]}]}